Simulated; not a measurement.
{"formula": "K8O3Br2", "space_group": "C2/m", "property": "effective masses", "method": {"name": "r²SCAN+rVV10 without spin–orbit coupling or phonons, as the bare bands' conductivity masses, averaged over each edge's carriers at 300 K", "program": "The DFT code and BoltzTraP2 26.3.1"}, "notes": ["A carrier's mass is the harmonic mean over directions.", "The distance to the next band is the least at one k-point, among the states within 0.1 eV of the edge.", "Values are capped at 50 mₑ. A heavier mass is only rough, and the interpolation's noise can make it far too light.", "Coordinates of k are in the reciprocal axes of the conventional cell.", "The remaining notes are on the crystal's structure and ground state.", "The gap in r²SCAN+rVV10 is typically 20 to 30% too narrow, by our tests."], "caution": "Some of these results are doubtful; see the notes after them.", "structure": {"cell": {"a": 15.345, "b": 8.126, "c": 6.88, "beta": 109.58}, "sites": [["K", "4i", 0.0879, 0, 0.4009], ["K", "4i", 0.3945, 0, 0.5144], ["K", "8j", 0.0946, 0.2132, 0.8826], ["O", "2a", 0, 0, 0], ["O", "4h", 0, 0.2585, 0.5], ["Br", "4i", 0.2747, 0, 0.8353]], "relaxed_in": "r²SCAN+rVV10", "starting_structure": "a calculated one from the Alexandria database"}, "values": {"electron_mass_mₑ": 0.48, "electron_masses_by_direction_mₑ": {"at 22° from c": 0.46, "along b": 0.48, "at 15° from [101]": 0.49}, "electron_density_of_states_mass_mₑ": 0.47, "effective_density_of_conduction_states_at_300_K_per_cm3": 8e+18, "conduction_bottom_at": "Γ", "distance_to_the_next_conduction_band_eV": 1.49, "hole_mass_mₑ": 17, "hole_masses_by_direction_mₑ": {"along c": 8.9, "along b": 17, "normal to the bc plane": "over 50"}, "hole_density_of_states_mass_mₑ": 17, "effective_density_of_valence_states_at_300_K_per_cm3": 1.7e+21, "valence_top_at": "zone-boundary point k = (0.5, 0.5, 0)", "distance_to_the_next_valence_band_eV": 0.0}, "ground_state": {"method": "r²SCAN+rVV10", "program": "dft", "energy_above_hull_meV_per_atom": 53, "magnetic_order": "none"}, "notes_on_the_results": {"notes": ["Holes, whose edge lies at the zone-boundary point k = (0.5, 0.5, 0): 8.87 mₑ along c, 16.8 along b and over 1700 normal to the bc plane, with a harmonic mean of 17.4. Their density-of-states mass, with all bands and valleys, is 16.6 mₑ. At the edge's own wavevector, the next band lies 0.11 eV lower. Among the states within 0.1 eV of the edge, that vertical distance falls to zero.", "The gap of these bands, 1.17 eV, is well under HSE06's with spin–orbit coupling, 2.09, so their edges may be other states than the real ones, or have other shapes."], "on_the_method": {"known_error": "We have no test on bands as narrow as its holes', whose masses depend strongly on the functional, and whose real carriers often hop as small polarons."}}, "run_times": {"this_property": ["r²SCAN+rVV10 single point with band energies, 5 runs (13 atoms, 30 k-points): from 8 s (bands at 42 k-points) to 24 s (bands at 320 k-points) on 16 vCPUs, summing to 70 s.", "r²SCAN+rVV10 single point with band energies (13 atoms, 30 k-points, bands at 1 k-point): 16 s on 4 vCPUs (Intel Xeon).", "BoltzTraP2, band interpolation and Boltzmann transport (13 atoms, 10 bands, 387 irreducible k-points): 5 s on 4 vCPUs (Intel Xeon).", "Together these used 20 vCPU-minutes."]}}